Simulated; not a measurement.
{"formula": "Li3FeV(PO4)2F2", "space_group": "P-1", "property": "band gap", "method": {"name": "HSE06, without phonons or spin–orbit coupling", "program": "dft", "known_error": "In our tests on 44 magnetic insulators of 3d metals, HSE06 missed the measured gap, mostly an edge of absorption, by 0.7 eV on average, and was usually too wide."}, "notes": ["Whether the gap is direct is judged in the zone of the magnetic cell, which is twice as large as the crystal's primitive cell and folds its bands.", "HSE06 can hold up moments and open a false gap in a compound that is really a metal, as many with one d electron or a mixed valence are.", "The remaining notes are on the crystal's structure and ground state.", "r²SCAN+U can choose the wrong magnetic order, or give one to a crystal that really has none."], "structure": {"cell": {"a": 5.155, "b": 5.331, "c": 7.291, "alpha": 107.17, "beta": 107.48, "gamma": 97.31}, "sites": [["Li", "1a", 0, 0, 0], ["Li", "2i", 0.2492, 0.4097, 0.3498], ["Fe", "1d", 0.5, 0, 0], ["V", "1f", 0.5, 0, 0.5], ["P", "2i", 0.1633, 0.3633, 0.7415], ["O", "2i", 0.1372, 0.7576, 0.4234], ["O", "2i", 0.1663, 0.6622, 0.8382], ["O", "2i", 0.2237, 0.2215, 0.8963], ["O", "2i", 0.3721, 0.3359, 0.6228], ["F", "2i", 0.3456, 0.0842, 0.2431]], "relaxed_in": "r²SCAN+U (U = 2.5 eV on Fe and 1 eV on V)", "starting_structure": "a calculated one from the Materials Project"}, "values": {"band_gap_eV": 1.97, "gap_type": "indirect", "least_direct_gap_eV": 2.01, "sizes_of_the_largest_moments_within_atomic_spheres_μB": {"Fe": 3.48, "V": 1.55}}, "ground_state": {"method": "r²SCAN+U", "program": "dft", "energy_above_hull_meV_per_atom": 29, "band_gap_eV": 1.0, "magnetic_order": "antiferromagnetic"}, "notes_on_the_results": {"notes": ["The remaining notes are on the crystal's structure and ground state.", "The crystal's relaxation began in space group P1 with 17 atoms in the primitive cell, and ended within 0.03 Å of the higher symmetry of space group P-1."]}, "run_times": {"this_property": ["HSE06 single point with band energies (34 atoms, 24 k-points, bands at 5 k-points, spin-polarised): 3.8 min on 16 vCPUs (Intel Xeon)."]}}